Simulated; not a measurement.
{"formula": "BaTa2O3(AsO4)2", "space_group": "R-3m", "property": "infrared spectrum", "method": {"name": "r²SCAN, from the harmonic vibrations at Γ and the Born charges", "program": "dft", "known_error": "In our tests of r²SCAN on 200 measured infrared and Raman lines of 41 crystals, half of the frequencies were within 1.6% and nine in ten within 7%, soft ones worst, but no intensity was compared with a measurement."}, "notes": ["By symmetry, the optical modes are 5A1g + 6Eg, seen in Raman spectra alone; 7A2u + 9Eu, seen in infrared spectra alone; and 2A1u + A2g, seen in neither.", "Only a few kinds of bond are examined in naming a mode's motion, so it may also stretch others.", "The lines are at their harmonic, transverse frequencies, and a negative one is imaginary. Stability away from Γ wasn't calculated. Intensities are areas, averaged over directions and for a mole of the formula as it's written. A relative one has the largest as 100, and is null where symmetry forbids the line. Brackets give the direction of the field that is absorbed. Only the main shares of the kinetic energy are given.", "The values leave out spin–orbit coupling.", "The remaining notes are on the crystal's structure and ground state.", "In a wide-gap oxide of Ti, V, Nb, Ta, Mo or W, the gap in r²SCAN is typically 0 to 15% below the measured edge of absorption, by our tests."], "caution": "Some of these results are doubtful; see the notes after them.", "values": {"infrared_active_lines": 16, "strongest_line_cm-1": null, "as_calculated_for_the_unstable_structure": {"strongest_line_cm-1": 647, "its_intensity_km_per_mol": 8631, "total_intensity_km_per_mol": 22305, "highest_polar_longitudinal_frequency_cm-1": 1076, "lines": [{"frequency_cm-1": -81, "symmetry": "A1u", "relative_intensity": null, "raman_active": false, "kinetic_energy": "O 100%"}, {"frequency_cm-1": -60, "symmetry": "Eu (⊥ c)", "relative_intensity": 2, "raman_active": false, "kinetic_energy": "O 77%, Ba 19%"}, {"frequency_cm-1": 68, "symmetry": "Eu (⊥ c)", "relative_intensity": 0, "raman_active": false, "kinetic_energy": "Ba 62%, O 24%"}, {"frequency_cm-1": 99, "symmetry": "A2g", "relative_intensity": null, "raman_active": false, "kinetic_energy": "O 100%", "motion": "turns AsO₄ groups"}, {"frequency_cm-1": 120, "symmetry": "Eg", "relative_intensity": null, "raman_active": true, "kinetic_energy": "O 58%, As 32%", "motion": "shifts AsO₄ groups"}, {"frequency_cm-1": 122, "symmetry": "A2u (∥ c)", "relative_intensity": 4, "raman_active": false, "kinetic_energy": "Ba 79%"}, {"frequency_cm-1": 136, "symmetry": "Eu (⊥ c)", "relative_intensity": 26, "raman_active": false, "kinetic_energy": "O 54%, Ta 32%"}, {"frequency_cm-1": 154, "symmetry": "A1u", "relative_intensity": null, "raman_active": false, "kinetic_energy": "O 100%"}, {"frequency_cm-1": 164, "symmetry": "A1g", "relative_intensity": null, "raman_active": true, "kinetic_energy": "As 54%, O 27%, Ta 20%", "motion": "shifts AsO₄ groups"}, {"frequency_cm-1": 194, "symmetry": "Eg", "relative_intensity": null, "raman_active": true, "kinetic_energy": "O 87%", "motion": "turns AsO₄ groups"}, {"frequency_cm-1": 197, "symmetry": "Eu (⊥ c)", "relative_intensity": 17, "raman_active": false, "kinetic_energy": "O 90%"}, {"frequency_cm-1": 221, "symmetry": "A2u (∥ c)", "relative_intensity": 4, "raman_active": false, "kinetic_energy": "Ta 46%, As 29%, O 20%"}, {"frequency_cm-1": 253, "symmetry": "Eg", "relative_intensity": null, "raman_active": true, "kinetic_energy": "Ta 86%"}, {"frequency_cm-1": 263, "symmetry": "Eu (⊥ c)", "relative_intensity": 6, "raman_active": false, "kinetic_energy": "O 96%", "motion": "bends AsO₄ groups"}, {"frequency_cm-1": 283, "symmetry": "A1g", "relative_intensity": null, "raman_active": true, "kinetic_energy": "Ta 75%, As 20%"}, {"frequency_cm-1": 320, "symmetry": "A2u (∥ c)", "relative_intensity": 14, "raman_active": false, "kinetic_energy": "O 76%, As 20%", "motion": "bends AsO₄ groups"}, {"frequency_cm-1": 324, "symmetry": "Eg", "relative_intensity": null, "raman_active": true, "kinetic_energy": "O 99%", "motion": "bends AsO₄ groups"}, {"frequency_cm-1": 376, "symmetry": "Eu (⊥ c)", "relative_intensity": 2, "raman_active": false, "kinetic_energy": "O 95%"}, {"frequency_cm-1": 391, "symmetry": "Eu (⊥ c)", "relative_intensity": 5, "raman_active": false, "kinetic_energy": "O 55%, As 42%", "motion": "bends AsO₄ groups"}, {"frequency_cm-1": 400, "symmetry": "Eg", "relative_intensity": null, "raman_active": true, "kinetic_energy": "O 56%, As 40%", "motion": "bends AsO₄ groups"}, {"frequency_cm-1": 416, "symmetry": "A2u (∥ c)", "relative_intensity": 0, "raman_active": false, "kinetic_energy": "O 94%"}, {"frequency_cm-1": 437, "symmetry": "A1g", "relative_intensity": null, "raman_active": true, "kinetic_energy": "O 91%", "motion": "bends AsO₄ groups"}, {"frequency_cm-1": 647, "symmetry": "Eu (⊥ c)", "relative_intensity": 100, "raman_active": false, "kinetic_energy": "O 98%", "motion": "stretches Ta–O"}, {"frequency_cm-1": 792, "symmetry": "Eg", "relative_intensity": null, "raman_active": true, "kinetic_energy": "O 87%", "motion": "stretches As–O antisymmetrically"}, {"frequency_cm-1": 792, "symmetry": "Eu (⊥ c)", "relative_intensity": 38, "raman_active": false, "kinetic_energy": "O 87%", "motion": "stretches As–O antisymmetrically"}, {"frequency_cm-1": 858, "symmetry": "A2u (∥ c)", "relative_intensity": 35, "raman_active": false, "kinetic_energy": "O 85%", "motion": "stretches As–O antisymmetrically"}, {"frequency_cm-1": 901, "symmetry": "A1g", "relative_intensity": null, "raman_active": true, "kinetic_energy": "O 86%", "motion": "stretches As–O"}, {"frequency_cm-1": 913, "symmetry": "A2u (∥ c)", "relative_intensity": 1, "raman_active": false, "kinetic_energy": "O 95%", "motion": "stretches As–O"}, {"frequency_cm-1": 981, "symmetry": "A1g", "relative_intensity": null, "raman_active": true, "kinetic_energy": "O 92%", "motion": "stretches As–O"}, {"frequency_cm-1": 1067, "symmetry": "A2u (∥ c)", "relative_intensity": 2, "raman_active": false, "kinetic_energy": "O 97%", "motion": "stretches Ta–O"}]}}, "structure": {"cell": {"a": 5.456, "c": 28.942}, "sites": [["Ba", "3a", 0, 0, 0], ["Ta", "6c", 0, 0, 0.1305], ["As", "6c", 0, 0, 0.398], ["O", "6c", 0, 0, 0.341], ["O", "9d", 0.5, 0, 0.5], ["O", "18h", 0.1648, 0.8352, 0.0845]], "relaxed_in": "r²SCAN", "starting_structure": "a calculated one, made by putting other elements into a structure from the Materials Project or the Crystallography Open Database and relaxing it with the learned potential PET-OMat"}, "ground_state": {"method": "r²SCAN", "program": "dft", "energy_above_hull_meV_per_atom": 13, "magnetic_order": "none"}, "notes_on_the_results": {"notes": ["No line or strength counts as a value, since the structure is unstable.", "The Born charges, as means over directions and each element's atoms, are 2.77 for Ba, 7.77 for Ta, 4.11 for As and −2.41 for O. A line's dipole needn't follow from the mean Born charges, since their principal values run from −6.93 to −0.99 for O.", "An imaginary frequency means that in r²SCAN the crystal would distort along that vibration. Moving the atoms along the vibration at 81i cm⁻¹ would lower the space group to R32.", "The remaining notes are on the crystal's structure and ground state.", "The crystal lies 13 meV per atom above another structure of this formula, one from our own calculations in space group R-3c."]}, "run_times": {"this_property": ["r²SCAN DFPT Γ-point phonons, permittivity and Born charges with their ground state (16 atoms, 49 k-points, further k-points of its own for the field's response): 32 s on 16 vCPUs (AMD EPYC)."]}}